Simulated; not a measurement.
{"material": "amorphous SiO₂/largely crystalline HfO₂ with an oxide layer of 50% Hg and 50% La", "family": "dipole layers between amorphous silica and largely crystalline hafnia", "design": {"dopant": "La", "codopant": "Hg", "share": 50}, "added_cations_1e14_per_cm2": {"Hg": 3.63, "La": 3.63}, "method": "Learned potentials made this structure. NEP89 quenched the two films, and PET-MAD relaxed them, and then, with every mass set to 25 u, melted the middle of the stack at 5000 K, held it at 3200 K for 4.5 ps, cooled it to 1400 K in 9 ps and then to 100 K, and relaxed it. r²SCAN at 500 eV (PAW, Γ point, dipole correction) then relaxed it for up to 12 steps, towards 0.12 eV/Å. Atoms tagged 0 stayed where the potentials put them, and those tagged 2 moved as one body. The undoped stacks' and crystalline oxides' values were calculated beforehand in the DFT code, with the same PAW files. A threshold shift is the vacuum step of a blank, which is the same stack with a layer of HfO₂, less this stack's.", "check_against_measurements": "This method missed its check: for six elements, differences between mean shifts were 0.32 V off, where 0.25 was allowed and predicting no change gives 0.44. That supports a large change's direction, and not its size. The other quantities are unchecked. No measured shift was compared for Hg.", "limits": "There is no silicon channel, gate metal or fixed charge, and the layer was put at the interface by hand. The potentials have no explicit long-range electrostatics. PET-MAD's energies favour large dipoles more than r²SCAN's do, so it probably exaggerates differences between layers. The slab's free faces can set its gap. The melt's height is fixed by an assumed volume for each oxide, which the added thickness mostly repeats.", "note": "This is one small glass. Its step scatters from glass to glass by 0.6 to 1.2 V, depending on the layer, so only the mean of many is a prediction. A state's shares are as the DFT code divides it among the atoms, and another division would give other shares.", "zero_of_the_shifts": "The blank only adds HfO₂ to HfO₂, which should shift nothing, yet its vacuum step lies 0.26 ± 0.05 V from that of the stack with no layer, for an unknown cause. So the zero of these shifts is unsure by about that much, and those from the blank were mostly more negative than the measured ones.", "r2SCAN": {"vacuum_step_hafnia_less_silica_eV": -0.917, "slab_gap_eV": 2.291, "highest_filled_state_shares": {"O": 0.95, "Si": 0.0, "Hf": 0.05, "La": 0.0, "Hg": 0.0}, "lowest_empty_state_shares": {"O": 0.47, "Si": 0.02, "Hf": 0.03, "La": 0.02, "Hg": 0.46}, "threshold_shift_V": -0.941, "largest_force_left_eV_per_angstrom": 0.528, "dopants": {"Hg": {"effective_coordination_number": 2.87, "oxygen_bond_angstrom": 2.131, "share_of_its_oxygens_on_Si": 0.4, "share_of_its_oxygens_on_Hf": 0.5}, "La": {"effective_coordination_number": 5.17, "oxygen_bond_angstrom": 2.419, "share_of_its_oxygens_on_Si": 0.2, "share_of_its_oxygens_on_Hf": 0.8}}, "Si_O_Si_bridges": 43, "oxygens_on_one_Si": 10, "O_O_bonds": 0}, "structure_from_the_learned_potentials": {"cell_angstrom": [10.5, 10.5, 29.0], "elements": "O O Si O Si O O O O O Si Si O O O O O O O Si O O Si O O O O O Si O O O O Si O Si O Si O O Si O O O Si O O O Si O Si Si Si Si Si O O O O O O O O O Si Si Si Si O Si O Si Hf O O O Hf Hf O O O O O O Hf Hf O O O O O O O O O O O O O O O Hf Hf O O Hf Hf O O Hf Hf O O O Hf O O Hf Hf Hf O Hf O O O O O Hf O O Hf Hf O Hf O O O O Hf Hf O O Hf Hf O O O O La O O O La La Hg O O O Hg La Hg Hg", "tags": "000100110111100000111011001101010000010101100100101111111100111110000000112212212121222121111221222222112111122221221122112121122211211112121112111111111111111111", "positions_angstrom": [[3.497, 2.172, 6.168], [4.709, 10.22, 8.495], [0.591, 2.062, 8.53], [7.421, 2.547, 9.132], [2.102, 1.363, 6.178], [1.678, 7.81, 5.07], [0.832, 2.113, 10.11], [3.088, 3.521, 10.398], [9.574, 1.588, 8.186], [8.675, 0.49, 10.375], [7.039, 4.017, 9.609], [9.53, 5.252, 11.3], [5.8, 3.937, 10.64], [1.025, 2.388, 5.513], [9.637, 4.157, 6.261], [4.038, 8.484, 5.722], [7.383, 0.137, 8.137], [5.687, 0.768, 6.328], [4.59, 8.318, 10.742], [4.285, 4.456, 10.934], [10.284, 6.109, 10.134], [10.448, 8.305, 8.803], [4.549, 1.008, 9.501], [8.283, 4.527, 10.504], [1.365, 6.654, 7.451], [8.922, 6.267, 7.882], [8.112, 7.57, 10.028], [2.307, 7.805, 9.724], [2.509, 8.99, 5.828], [8.541, 9.017, 12.133], [2.26, 10.498, 5.303], [3.121, 0.985, 10.238], [4.19, 7.248, 8.099], [8.236, 1.189, 9.005], [9.948, 6.637, 5.535], [6.011, 10.142, 7.469], [7.526, 5.428, 5.841], [3.856, 7.34, 9.69], [5.747, 3.474, 6.243], [5.285, 9.754, 12.788], [4.978, 2.168, 6.783], [8.801, 6.367, 12.282], [0.061, 4.401, 12.12], [4.911, 2.234, 8.426], [9.001, 5.64, 6.39], [6.451, 7.387, 12.222], [5.216, 6.1, 6.203], [1.629, 1.094, 7.727], [2.247, 2.211, 10.928], [0.963, 3.523, 7.89], [5.03, 8.197, 12.323], [9.422, 7.092, 9.175], [5.829, 0.742, 12.352], [7.039, 8.305, 16.156], [7.954, 7.609, 11.67], [4.063, 5.852, 10.197], [4.023, 7.497, 13.34], [2.06, 2.281, 12.494], [6.573, 4.87, 8.296], [2.074, 9.091, 7.381], [7.431, 0.868, 12.599], [5.609, 0.978, 10.744], [10.083, 0.516, 12.677], [5.179, 1.72, 13.449], [8.725, 0.113, 11.951], [6.244, 4.941, 6.689], [4.938, 7.596, 6.731], [1.471, 7.997, 8.376], [6.199, 8.6, 7.003], [1.042, 6.544, 5.852], [1.518, 5.007, 5.568], [0.704, 3.779, 6.288], [10.253, 1.403, 19.181], [0.869, 2.973, 19.877], [6.363, 6.504, 22.114], [9.863, 3.981, 21.925], [7.457, 6.399, 18.707], [8.113, 5.389, 22.407], [8.108, 9.268, 23.86], [8.458, 10.386, 20.1], [6.363, 3.98, 21.923], [8.02, 5.119, 20.341], [2.862, 6.504, 22.116], [2.704, 4.104, 17.837], [4.612, 5.39, 22.406], [1.111, 0.142, 22.392], [8.116, 6.829, 23.927], [8.651, 2.688, 19.644], [9.862, 1.261, 22.106], [2.05, 0.738, 15.847], [1.609, 8.357, 18.902], [5.526, 8.43, 15.454], [4.155, 5.53, 20.242], [4.61, 9.269, 23.864], [4.612, 6.828, 23.93], [6.208, 4.582, 18.496], [6.36, 9.232, 21.911], [4.61, 4.015, 23.876], [9.862, 6.507, 22.105], [4.61, 1.573, 23.921], [9.863, 9.235, 21.909], [6.363, 7.979, 23.497], [1.861, 9.849, 17.418], [1.202, 3.429, 15.088], [2.862, 9.23, 21.91], [3.657, 7.166, 15.399], [4.2, 1.202, 18.711], [0.81, 0.109, 20.384], [4.421, 2.855, 19.905], [1.111, 5.389, 22.405], [9.863, 7.977, 23.492], [1.113, 4.016, 23.877], [1.112, 1.573, 23.923], [2.6, 8.768, 15.879], [2.862, 7.978, 23.497], [2.861, 1.256, 22.105], [10.349, 10.091, 18.047], [1.79, 2.534, 16.732], [9.862, 2.723, 23.505], [6.362, 2.722, 23.503], [7.056, 9.488, 17.32], [6.607, 3.206, 19.825], [8.111, 4.015, 23.879], [6.324, 1.424, 18.828], [2.86, 3.98, 21.921], [1.13, 5.441, 20.273], [4.8, 10.288, 20.159], [4.61, 0.14, 22.391], [1.107, 6.828, 23.927], [6.362, 1.256, 22.109], [4.64, 4.513, 16.961], [9.894, 4.407, 19.74], [8.112, 1.573, 23.925], [2.74, 4.125, 19.847], [7.161, 6.814, 16.806], [8.944, 7.586, 19.273], [1.522, 6.637, 14.792], [1.111, 9.268, 23.863], [10.304, 8.915, 19.719], [8.112, 0.143, 22.391], [8.514, 3.612, 14.313], [4.159, 2.218, 16.859], [6.722, 9.842, 19.258], [2.862, 2.722, 23.501], [4.24, 4.591, 12.516], [2.143, 1.176, 18.45], [3.912, 5.093, 15.146], [9.21, 5.14, 17.995], [2.045, 4.712, 13.446], [8.336, 8.44, 15.15], [6.172, 7.848, 19.356], [6.196, 3.94, 15.906], [6.186, 3.935, 13.797], [3.825, 7.761, 19.516], [10.219, 2.407, 13.613], [4.165, 6.525, 17.3], [3.944, 9.923, 17.709], [10.442, 2.357, 17.427], [10.207, 7.565, 15.045], [4.27, 0.161, 15.299], [8.884, 4.27, 16.176], [1.713, 9.814, 13.024]]}, "structure_after_r2SCAN": {"cell_angstrom": [10.5, 10.5, 29.0], "elements": "O O Si O Si O O O O O Si Si O O O O O O O Si O O Si O O O O O Si O O O O Si O Si O Si O O Si O O O Si O O O Si O Si Si Si Si Si O O O O O O O O O Si Si Si Si O Si O Si Hf O O O Hf Hf O O O O O O Hf Hf O O O O O O O O O O O O O O O Hf Hf O O Hf Hf O O Hf Hf O O O Hf O O Hf Hf Hf O Hf O O O O O Hf O O Hf Hf O Hf O O O O Hf Hf O O Hf Hf O O O O La O O O La La Hg O O O Hg La Hg Hg", "tags": "000100110111100000111011001101010000010101100100101111111100111110000000112212212121222121111221222222112111122221221122112121122211211112121112111111111111111111", "positions_angstrom": [[3.497, 2.172, 6.168], [4.709, 10.22, 8.495], [0.591, 2.062, 8.53], [7.416, 2.546, 9.168], [2.102, 1.363, 6.178], [1.678, 7.81, 5.07], [0.822, 2.044, 10.118], [3.022, 3.408, 10.507], [9.574, 1.588, 8.186], [8.72, 0.513, 10.388], [6.975, 4.007, 9.613], [9.456, 5.258, 11.284], [5.712, 3.975, 10.637], [1.025, 2.388, 5.513], [9.637, 4.157, 6.261], [4.038, 8.484, 5.722], [7.383, 0.137, 8.137], [5.687, 0.768, 6.328], [4.674, 8.282, 10.637], [4.174, 4.442, 10.938], [10.22, 6.121, 10.14], [10.448, 8.305, 8.803], [4.571, 1.005, 9.476], [8.185, 4.53, 10.556], [1.365, 6.654, 7.451], [8.922, 6.267, 7.882], [8.086, 7.618, 10.012], [2.299, 7.823, 9.734], [2.509, 8.99, 5.828], [8.829, 8.999, 12.089], [2.26, 10.498, 5.303], [3.137, 0.882, 10.186], [4.19, 7.248, 8.099], [8.236, 1.189, 9.005], [9.948, 6.637, 5.535], [6.011, 10.142, 7.469], [7.526, 5.428, 5.841], [3.833, 7.317, 9.667], [5.747, 3.474, 6.243], [5.087, 9.953, 12.659], [4.978, 2.168, 6.783], [8.712, 6.371, 12.269], [0.037, 4.422, 12.065], [4.911, 2.234, 8.426], [9.001, 5.64, 6.39], [6.499, 7.679, 12.279], [5.216, 6.1, 6.203], [1.629, 1.094, 7.727], [2.242, 2.035, 10.917], [0.963, 3.523, 7.89], [5.005, 8.369, 12.237], [9.398, 7.118, 9.158], [5.85, 0.851, 12.29], [6.86, 8.798, 15.978], [7.992, 7.698, 11.651], [3.892, 5.799, 10.147], [3.928, 7.668, 13.174], [2.094, 1.852, 12.495], [6.573, 4.87, 8.296], [2.074, 9.091, 7.381], [7.435, 0.723, 12.595], [5.659, 1.078, 10.688], [10.065, 0.66, 12.771], [5.326, 1.951, 13.337], [8.791, 0.114, 11.952], [6.244, 4.941, 6.689], [4.938, 7.596, 6.731], [1.471, 7.997, 8.376], [6.199, 8.6, 7.003], [1.042, 6.544, 5.852], [1.518, 5.007, 5.568], [0.704, 3.779, 6.288], [10.098, 1.94, 18.935], [0.724, 3.525, 19.584], [6.218, 7.035, 21.889], [9.718, 4.512, 21.699], [7.259, 6.93, 18.544], [7.968, 5.92, 22.181], [7.964, 9.799, 23.635], [8.332, 10.911, 19.832], [6.218, 4.511, 21.697], [7.852, 5.64, 20.114], [2.717, 7.035, 21.891], [2.58, 4.633, 17.614], [4.467, 5.921, 22.181], [0.966, 0.672, 22.167], [7.971, 7.36, 23.701], [8.498, 3.223, 19.393], [9.717, 1.792, 21.881], [2.013, 1.307, 15.634], [1.438, 8.892, 18.608], [5.36, 8.864, 15.249], [4.02, 6.075, 19.999], [4.465, 9.8, 23.639], [4.468, 7.36, 23.704], [6.064, 5.074, 18.274], [6.215, 9.763, 21.686], [4.466, 4.546, 23.65], [9.718, 7.038, 21.879], [4.465, 2.104, 23.696], [9.718, 9.766, 21.684], [6.218, 8.51, 23.272], [1.71, 10.389, 17.192], [1.128, 3.852, 14.803], [2.717, 9.761, 21.685], [3.556, 7.675, 15.27], [4.008, 1.729, 18.627], [0.653, 0.641, 20.136], [4.245, 3.385, 19.714], [0.966, 5.92, 22.18], [9.718, 8.508, 23.266], [0.968, 4.546, 23.652], [0.967, 2.104, 23.698], [2.456, 9.424, 15.371], [2.717, 8.509, 23.272], [2.716, 1.787, 21.88], [10.205, 10.633, 17.796], [1.662, 3.095, 16.536], [9.717, 3.254, 23.279], [6.217, 3.253, 23.277], [6.76, 10.066, 17.045], [6.483, 3.729, 19.633], [7.966, 4.546, 23.654], [6.136, 1.912, 18.662], [2.716, 4.511, 21.696], [0.985, 5.995, 20.043], [4.626, 10.779, 19.958], [4.466, 0.671, 22.165], [0.962, 7.359, 23.701], [6.217, 1.788, 21.883], [4.511, 5.02, 16.781], [9.754, 4.953, 19.549], [7.967, 2.104, 23.7], [2.595, 4.707, 19.64], [7.009, 7.322, 16.624], [8.726, 8.165, 19.048], [1.275, 7.16, 14.639], [0.966, 9.799, 23.638], [10.125, 9.458, 19.492], [7.967, 0.674, 22.166], [8.453, 3.975, 14.23], [4.062, 2.711, 16.766], [6.568, 10.362, 19.062], [2.717, 3.253, 23.275], [4.104, 4.678, 12.507], [1.962, 1.671, 18.197], [3.665, 5.656, 15.028], [9.068, 5.709, 17.807], [1.928, 5.318, 13.348], [8.16, 8.979, 14.989], [5.981, 8.393, 19.115], [5.98, 4.378, 15.643], [6.228, 4.3, 13.564], [3.621, 8.346, 19.428], [9.994, 2.657, 13.564], [4.026, 7.08, 17.119], [3.743, 10.395, 17.52], [10.303, 2.878, 17.144], [9.952, 8.013, 14.909], [4.485, 0.74, 15.389], [8.801, 4.757, 16.047], [1.655, 10.599, 13.616]]}, "run_times": ["melt and quench of 2 cells with the learned potential PET-MAD, 64 runs (162 atoms): 2,483 to 5,645 s each on 4 vCPUs (AMD EPYC, Intel Xeon).", "r²SCAN relaxation, 117 runs (162 atoms): 129 to 1,489 s each on 16 vCPUs (AMD EPYC, Intel Xeon).", "HSE06 single point, 3 runs (162 atoms): 426 to 849 s each on 16 vCPUs (AMD EPYC, Intel Xeon)."]}